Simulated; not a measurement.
{"formula": "ScAg", "space_group": "Pm-3m", "property": "relaxed structure and ground state", "method": {"name": "AM05", "program": "VASP 6.6.1", "in_general": "The crystal is relaxed with density functional theory in VASP, a plane-wave PAW code, using AM05, a GGA functional, with spin. DFT starts from a learned potential's guess (PET-MAD or PET-OMat) where that lies near the starting structure, and from the starting structure too where the guess goes far. A few collinear magnetic orders are tried wherever a moment survives, and the relaxation keeps the starting symmetry unless such an order lowers it. All this is at 0 K, for perfectly ordered crystals, without zero-point energy, spin–orbit coupling, a Hubbard U or long-range dispersion forces. VASP gives the energies, forces and stresses, and our own optimiser moves the atoms and the cell, with the stress corrected for the finite cutoff."}, "values": {"volume_Å3_per_atom": 19.42, "density_g_per_cm3": 6.53, "formation_energy_eV_per_atom": -0.286, "band_gap_eV": 0.0, "magnetic_order": "none"}, "structure": {"cell": {"a": 3.387}, "sites": [["Sc", "1a", 0, 0, 0], ["Ag", "1b", 0.5, 0.5, 0.5]], "relaxed_in": "AM05", "starting_structure": "a measured one from the Crystallography Open Database", "before_relaxation": {"space_group": "Pm-3m", "cell": {"a": 3.412}, "sites": [["Sc", "1a", 0, 0, 0], ["Ag", "1b", 0.5, 0.5, 0.5]]}}, "measured": ["Measured at an unlisted temperature: a = 3.412 Å (Transactions of the Metallurgical Society of AIME 224, 1082, 1962; COD 1509537). The relaxed volume is 2.2% smaller."], "notes_on_the_results": {"notes": ["Relaxed ScAg: space group Pm-3m, 2 atoms in the primitive cell, 19.42 Å³ per atom, 6.53 g/cm³", "Neighbours: Sc has 8 Ag at 2.93 Å and 6 Sc at 3.39 Å. Ag has 8 Sc at 2.93 Å and 6 Ag at 3.39 Å.", "Formation energy: −0.286 eV per atom, from hcp Sc (space group P6_3/mmc) and fcc Ag (space group Fm-3m).", "Magnetism: no moments. No lower state came from starting with parallel or opposed spins.", "Band gap (AM05): none, so it is a metal. The density of states at the Fermi level, averaged over about 0.1 eV, is 0.78 per eV per atom."]}, "run_times": {"this_calculation": ["VASP, AM05 single point, 7 runs (light settings): from 10 s (2 atoms, 11×11×11 k-mesh) to 44 s (4 atoms, 512 k-points, spin-polarised) on 16 vCPUs, summing to 2.6 min.", "The learned potential PET-OMat, finite-difference Hessian to precondition DFT's relaxation, 2 runs (2 atoms): 6 to 14 s each on 4 vCPUs.", "VASP, AM05 relaxation, 2 runs (2 atoms, 3 steps): 36 s (1,372 k-points) and 37 s (2,916 k-points) on 16 vCPUs (AMD EPYC).", "VASP, AM05 single point with band energies (2 atoms, 1,024 k-points, bands at 118 k-points): 17 s on 16 vCPUs (AMD EPYC).", "Together these used 67 vCPU-minutes."]}}